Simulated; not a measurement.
{"formula": "Au2SnAs", "space_group": "R-3m", "property": "Bader charges", "method": {"name": "r²SCAN, with Bader's analysis of the density", "program": "our DFT code", "known_error": "In our tests on over 100 crystals, our DFT code's and VASP's mean charges of an element differed by 0.01 e in the median, and by about 0.3 e at most, in perchlorates, where our DFT code's match a calculation with all the electrons."}, "notes": ["A Bader charge is not an oxidation state: in a salt it's usually smaller, and in an alloy it also counts how the atoms share the space.", "Our own script averages the atoms' charges, and gives any maximum of the density on a bond between two like atoms of a non-metal or metalloid to those atoms.", "Electrons between the atoms, as in an electride, count as an atom's unless the density has a maximum there.", "The values leave out spin–orbit coupling."], "structure": {"cell": {"a": 3.924, "c": 19.065}, "sites": [["Au", "6c", 0, 0, 0.2432], ["Sn", "3a", 0, 0, 0], ["As", "3b", 0, 0, 0.5]], "relaxed_in": "r²SCAN", "starting_structure": "a calculated one from the Alexandria database"}, "values": {"mean_charges_e": {"Au": -0.48, "Sn": 0.84, "As": 0.11}, "mean_basin_volumes_Å3": {"Au": 23.1, "Sn": 20.0, "As": 18.5}}, "ground_state": {"method": "r²SCAN", "program": "our DFT code", "energy_above_hull_meV_per_atom": 112, "magnetic_order": "none"}, "run_times": {"this_property": ["Our DFT code, r²SCAN single point with Bader charges (4 atoms, 2,916 k-points): 32 s on 4 vCPUs (Intel Xeon)."]}}